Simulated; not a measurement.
{"formula": "LiMn2ZrSe6", "space_group": "P-3m1", "property": "relaxed structure and formation energy", "method": {"name": "r²SCAN+rVV10", "program": "dft", "known_error": "On layered crystals in our tests, it missed measured formation enthalpies by 0.08 eV per atom and volumes by 1.9% on average. Its competing phases and elements may have used any of our builds. Put on one zero, their energies agreed within 0.13 meV per atom in nine of ten, but about one magnetic run in fifty ended in another state."}, "notes": ["A learned potential took the relaxation's first steps, and DFT finished it. No distortion of lower symmetry was looked for, except any that an order of spins or orbitals brings, so the crystal may be unstable against one.", "The hull is built from a list of measured and predicted phases of these elements, in the same method. Most of those were relaxed by a learned potential and then loosely by DFT, which in a few left the potential's cell as it was.", "In our tests the cohesive energies of 22 transition metals missed by 0.4 eV per atom on average, and a compound carries its elements' errors in proportion.", "The states at the Fermi level are averaged over about 0.1 eV.", "A label such as Se1 counts that element's sites, in the structure's order.", "The formation energy is relative to bcc Li, antiferromagnetic δ-Mn (lower in r²SCAN+rVV10 than its usual form), ω-Zr (lower in r²SCAN+rVV10 than its usual form) and trigonal Se.", "Our list of phases has no other structure of this formula, so none was compared.", "Without a U, r²SCAN+rVV10 can turn an insulating sulfide or selenide with moments into a metal, as r²SCAN did GaV₄S₈ in our tests, though most such metals had no gap in HSE06 either.", "r²SCAN+rVV10 can give a metal moments that are too large, or that the real one lacks, and can choose the wrong order."], "caution": "Some of these results are doubtful; see the notes after them.", "structure": {"cell": {"a": 3.69, "c": 18.175}, "sites": [["Li", "1a", 0, 0, 0], ["Mn", "2c", 0, 0, 0.1714], ["Zr", "1b", 0, 0, 0.5], ["Se", "2d", "1/3", "2/3", 0.0906], ["Se", "2d", "1/3", "2/3", 0.4113], ["Se", "2d", "1/3", "2/3", 0.7548]], "relaxed_in": "r²SCAN+rVV10", "before_relaxation": {"source": "a calculated one, made by putting other elements into a structure from the Materials Project or the Crystallography Open Database and relaxing it with the learned potential PET-OMat", "space_group": "P-3m1", "cell": {"a": 3.697, "c": 22.511}, "sites": [["Li", "1a", 0, 0, 0], ["Mn", "2c", 0, 0, 0.1395], ["Zr", "1b", 0, 0, 0.5], ["Se", "2d", "1/3", "2/3", 0.0751], ["Se", "2d", "1/3", "2/3", 0.4275], ["Se", "2d", "1/3", "2/3", 0.8011]]}}, "values": {"formation_energy_eV_per_atom": -1.06, "energy_above_hull_meV_per_atom": 42, "cohesive_energy_eV_per_atom": 4.13, "band_gap_eV": 0.0, "states_at_fermi_level_per_eV_per_atom": 0.22, "unenhanced_sommerfeld_coefficient_mJ_per_K2_per_mol_of_atoms": 0.52, "density_g_per_cm3": 5.28, "volume_Å3_per_atom": 21.43, "magnetic_order": "ferromagnetic", "kind_of_order_is_decided_in_this_method": false, "net_moment_μB_per_formula_unit": 7.0, "dimensions_of_bonding": 2, "is_polar": false, "nearest_neighbours_Å": {"Mn–Se": 2.52, "Zr–Se": 2.67, "Li–Se": 2.69}, "neighbours": {"Li": "6 Se at 2.69 Å [LiSe₆ octahedron, angles 87 to 93°]", "Mn": "6 Se (3 at 2.52 and 3 at 2.59 Å) [MnSe₆ octahedron, angles 87 to 94°]", "Zr": "6 Se at 2.67 Å [ZrSe₆ octahedron]", "Se1": "3 Mn at 2.59 Å and 3 Li at 2.69 Å", "Se2": "3 Zr at 2.67 Å", "Se3": "3 Mn at 2.52 Å"}, "shortest_distances_of_other_pairs_Å": {"Li–Mn": 3.12, "Li–Li": 3.69, "Mn–Mn": 3.69, "Zr–Zr": 3.69}, "lowest_mixture_of_other_formulas": [{"formula": "MnSe2", "space_group": "P-3m1", "share_of_atoms": 0.3, "formation_energy_eV_per_atom": -0.685, "structure_is_by_analogy": true}, {"formula": "Li2ZrSe3", "space_group": "C2/m", "share_of_atoms": 0.3, "formation_energy_eV_per_atom": -1.54, "structure_is_by_analogy": true}, {"formula": "MnSe", "space_group": "P6_3/mmc", "share_of_atoms": 0.2, "formation_energy_eV_per_atom": -0.93, "structure_is_from": "the Materials Project"}, {"formula": "ZrSe3", "space_group": "P2_1/m", "share_of_atoms": 0.2, "formation_energy_eV_per_atom": -1.243, "structure_is_from": "the Materials Project"}], "energy_above_that_mixture_meV_per_atom": 42}, "notes_on_the_results": {"notes": ["The crystal's relaxation moved far from the starting structure.", "Through its 6 Se, Li shares faces with 2 Mn, edges with 6 Li, and corners with 12 Mn. Through its 6 Se, Mn shares a face with 1 Li, edges with 6 Mn, and corners with 6 Li. Through its 6 Se, Zr shares edges with 6 Zr.", "The strongest bonds, judged by their lengths, form layers, and the shortest contact between those is Se–Se at 3.69 Å.", "The MnSe₂ in the mixture lies 50 meV per atom below a measured form, which is in space group Pa-3 (COD 1010097).", "The magnetic order is undecided, since the lowest states are too close to rank with confidence.", "Its electrons could fill whole bands, but these overlap the next by at least 1.44 eV."]}, "run_times": {"relaxation_and_ground_state": ["r²SCAN+rVV10 single point, 5 runs (10 atoms, spin-polarised): from 7 s (49 k-points) to 16 s (200 k-points, light settings) on 4 vCPUs, summing to 60 s.", "r²SCAN+rVV10 single point, 13 runs (spin-polarised, light settings): from 7 s (20 atoms, 100 k-points) to 77 s (40 atoms, 72 k-points) on 16 vCPUs, summing to 4.8 min.", "r²SCAN+rVV10 relaxation, 5 runs (spin-polarised): from 5 s (10 atoms, 200 k-points, 2 steps) to 39 s (20 atoms, 225 k-points, 3 steps) on 16 vCPUs, summing to 99 s.", "r²SCAN+rVV10 single point with band energies, 2 runs (10 atoms, 450 k-points, spin-polarised): 11 s (bands at 115 k-points) and 24 s (bands at 27 k-points) on 16 vCPUs.", "Together these used 1.9 vCPU-hours."]}}